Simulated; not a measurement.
{"formula": "Ba3Zn2Ga3", "space_group": "Cmcm", "property": "orbital make-up of the electronic states", "method": {"name": "r²SCAN, with Löwdin's projections of the states", "program": "our DFT code", "known_error": "In our tests on 61 crystals, our DFT code and VASP agreed within 0.05 eV on a centre and 1 point on a share nine times in ten, but another choice of orbitals often changes a share by 10 to 60% of itself, and typically moves a centre by 0.1 eV, or by 0.3 for an early metal's d and 0.7 for a metal's p."}, "notes": ["Our DFT code projects the states on free atoms' orbitals, made orthogonal by Löwdin's method, and our own script averages over energy, so counts and shares are approximate.", "A shell's centre is the mean energy of the middle 80% of its filled states, over all its element's atoms, and its marks are the means around their 10% and 90% points. Its count includes its share of the bonds, so a formally empty shell has one too.", "In our tests against measurement (in arXiv:1505.05245 and arXiv:2007.11150), r²SCAN put the d states of Zn and Cd 1.6 to 3.2 eV too high.", "Energies are from the Fermi level, and states are counted down to −17 eV. A shell may have gaps between its marks, so its centre is a mean and needn't be a level. Weight in a distant band can pull a mark far out, and the centre too.", "Densities of states are of both spins, and are converged to about 5%, except beside narrow peaks and in dips. Those at the Fermi level are averaged over about 0.1 eV, so beside a steep edge they take in its tail.", "The rest of the states lies in shells that aren't named, such as most elements' outer s, or in no orbital, as between the atoms. Most metals' empty p shells aren't projected on, so their neighbours' counts and shares take in part of that weight.", "The empty d shell of Ba is projected on for the shares, and not for the counts.", "The d shell of Ba is wide enough to take in part of the neighbours' states, so its weight at the Fermi level can be too high.", "These states are calculated without spin–orbit coupling, which would split Ba 5p."], "structure": {"cell": {"a": 4.336, "b": 12.592, "c": 16.796}, "sites": [["Ba", "4c", 0, 0.1555, 0.25], ["Ba", "8f", 0, 0.4539, 0.1032], ["Zn", "8f", 0, 0.2511, 0.609], ["Ga", "4c", 0, 0.8592, 0.25], ["Ga", "8f", 0, 0.182, 0.0334]], "relaxed_in": "r²SCAN", "starting_structure": "a calculated one from the Alexandria database"}, "values": {"filled_shells": {"Ba 5p": {"electrons_per_atom": 6.0, "centre_eV": -14.01, "lower_mark_eV": -14.4, "upper_mark_eV": -13.7}, "Zn 3d": {"electrons_per_atom": 10.0, "centre_eV": -7.25, "lower_mark_eV": -7.4, "upper_mark_eV": -7.1}, "Ga 4s": {"electrons_per_atom": 1.6, "centre_eV": -5.68, "lower_mark_eV": -8.2, "upper_mark_eV": -2.5}, "Ga 4p": {"electrons_per_atom": 3.1, "centre_eV": -1.64, "lower_mark_eV": -6.4, "upper_mark_eV": -0.3}}, "states_at_the_fermi_level_per_eV_per_atom": 0.56, "mean_states_per_eV_per_atom_in_ranges_from_the_fermi_level": {"−1.5 to 0 eV": 0.66, "−0.3 to 0 eV": 0.6, "0 to 0.3 eV": 0.53, "0 to 1.5 eV": 0.57}, "shares_at_the_fermi_level_percent": {"Ga 4p": 44, "Ba 5d": 43, "Ga 4s": 2, "Zn 3d": 1, "the rest": 10}, "states_at_the_fermi_level_per_eV_per_atom_of_its_element": {"Ba 5d": 0.65, "Zn 3d": 0.012, "Ga 4s": 0.027, "Ga 4p": 0.65}}, "ground_state": {"method": "r²SCAN", "program": "our DFT code", "energy_above_hull_meV_per_atom": 50, "magnetic_order": "none"}, "notes_on_the_results": {"notes": ["Within 1.5 eV of the Fermi level the density of states, per eV and atom and averaged over about 0.1 eV, is highest (0.89) at −0.70 eV. It stays above half of that from −1.48 to +1.33 eV. Within 1.5 eV of the Fermi level it is lowest (0.39) at +1.45 eV."]}, "run_times": {"this_property": ["Our DFT code, r²SCAN single point with density of states, 2 runs (16 atoms, 243 k-points, 1,024-point k-mesh for the density of states): 1.7 to 1.9 min each on 16 vCPUs (AMD EPYC).", "Of these, the runs added for the analysis of the shells (methods run: r²SCAN) used 27 vCPU-minutes.", "Of these, the runs added for the analysis of the Fermi level (methods run: r²SCAN) used 31 vCPU-minutes.", "A calculation may also rest on runs that weren't added for it."]}}